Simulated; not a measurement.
{"formula": "NdAl3(BO3)4", "space_group": "R32", "property": "effective masses", "method": {"name": "r²SCAN without spin–orbit coupling or phonons, as the bare bands' conductivity masses, averaged over each edge's carriers at 300 K", "program": "Our DFT code and BoltzTraP2 26.3.1"}, "notes": ["A carrier's mass is the harmonic mean over directions.", "The distance to the next band is the least at one k-point, among the states within 0.1 eV of the edge.", "A density-of-states mass gives the effective density of states at 300 K, and can lie under the conductivity mass where a band isn't parabolic.", "Real 4f levels, which are left out, can lie within the gap, and then take the place of a band edge.", "Coordinates of k are in the reciprocal axes of the conventional cell.", "The remaining notes are on the crystal's structure and ground state.", "Nd is calculated as trivalent, with its 4f electrons held in the core, so their moment and levels are left out. Its PAW file is pslibrary's, regenerated with an added f projector that was set by agreement with VASP.", "The gap in r²SCAN is usually too narrow, but the 4f levels that are left out, above all Pr's and Tb's, can really lie inside a wide gap, and make the real one narrower still."], "caution": "Some of these results are doubtful; see the notes after them.", "values": {"electron_mass_mₑ": 3.0, "electron_masses_by_direction_mₑ": {"in the ab plane": 6.5, "along c": 1.4}, "electron_density_of_states_mass_mₑ": 6.1, "effective_density_of_conduction_states_at_300_K_per_cm3": 3.8e+20, "conduction_bottom_at": "near k = (0.04, 0, 0.53)", "distance_to_the_next_conduction_band_eV": 0.47, "hole_mass_mₑ": 12, "hole_masses_by_direction_mₑ": {"in the ab plane": 8.9, "along c": 44}, "hole_density_of_states_mass_mₑ": 8.4, "effective_density_of_valence_states_at_300_K_per_cm3": 6.1e+20, "valence_top_at": "Γ", "distance_to_the_next_valence_band_eV": 0.14}, "structure": {"cell": {"a": 9.34, "c": 7.308}, "sites": [["Nd", "3a", 0, 0, 0], ["Al", "9d", 0.4437, 0, 0], ["B", "3b", 0, 0, 0.5], ["B", "9e", 0.5588, 0, 0.5], ["O", "9e", 0.1487, 0, 0.5], ["O", "9e", 0.4101, 0, 0.5], ["O", "18f", 0.0339, 0.8133, 0.1927]], "relaxed_in": "r²SCAN", "starting_structure": "a calculated one from the Materials Project"}, "ground_state": {"method": "r²SCAN", "program": "our DFT code", "energy_above_hull_meV_per_atom": 0, "magnetic_order_without_4f_moments": "none"}, "notes_on_the_results": {"on_the_method": {"known_error": "We have no test on bands as narrow as its electrons' and holes', whose masses depend strongly on the functional, and whose real carriers often hop as small polarons."}}, "run_times": {"this_property": ["Our DFT code, r²SCAN single point with band energies, 2 runs (20 atoms, 4×4×4 k-mesh): 11 s (bands at 1 k-point) and 20 s (bands at 44 k-points) on 4 vCPUs (AMD EPYC).", "Our DFT code, r²SCAN single point with band energies, 3 runs (20 atoms, 4×4×4 k-mesh): from 15 s (bands at 218 k-points) to 23 s (bands at 320 k-points) on 16 vCPUs (AMD EPYC), summing to 60 s.", "BoltzTraP2, band interpolation and Boltzmann transport (20 atoms, 4 bands, 222 irreducible k-points): 5 s on 4 vCPUs (AMD EPYC).", "Together these used 18 vCPU-minutes."]}}